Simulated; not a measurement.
{"formula": "Ag3SbS4", "space_group": "I-42m", "property": "Seebeck coefficient against doping and temperature", "of": {"carriers": "electrons"}, "method": {"name": "Boltzmann equation at a constant relaxation time, on HSE06's bands with spin–orbit coupling, as our own script fitted them to its levels and r²SCAN's", "program": "The DFT code and BoltzTraP2 26.3.1", "known_error": "In our tests on 16 doped crystals with gaps under 1 eV in r²SCAN, it missed 66 measured coefficients by 20 μV/K in the median, and nine in ten by under 70."}, "notes": ["BoltzTraP2 interpolated the bands from 193 k-points that symmetry leaves distinct, and misses further points near the edges by about 2 meV.", "Each mass is that of one parabolic band with as many electrons and the same conductivity or Seebeck coefficient.", "The values without an axis are for grains of all orientations side by side.", "While one sign of carrier conducts, the coefficient depends on how the relaxation time changes with energy, and not on its length. The second set of values has scattering in proportion to the density of states, which in doped crystals missed measurements by more, nearly always falling short, and sometimes had the wrong sign.", "Doping only moves the Fermi level in the static crystal's bands, which is crude at 10²¹ per cm³. Phonon drag and polarons are left out, and whether the crystal can be so doped or so heated isn't calculated.", "The remaining notes are on the crystal's structure and ground state.", "r²SCAN puts Cu's and Ag's filled d levels too high, so such a compound's gap is typically 0.6 to 1.1 eV too narrow, and can close."], "caution": "Some of these results are doubtful; see the notes after them.", "structure": {"cell": {"a": 5.813, "c": 11.484}, "sites": [["Ag", "2a", 0, 0, 0], ["Ag", "4d", 0, 0.5, 0.25], ["Sb", "2b", 0, 0, 0.5], ["S", "8i", 0.2356, 0.2356, 0.3796]], "relaxed_in": "r²SCAN", "starting_structure": "a calculated one from the Open Quantum Materials Database"}, "values": {"net_doping_per_cm3": [1e+18, 1e+19, 1e+20, 1e+21], "seebeck_coefficient_microvolt_per_K": {"300 K": [-275, -110, -31, null], "600 K": [-370, -185, -65, null], "900 K": [-432, -243, -105, null]}, "seebeck_coefficient_with_scattering_by_density_of_states_microvolt_per_K": {"300 K": [-220, -67, -4, null], "600 K": [-308, -127, -11, null], "900 K": [-362, -172, -26, null]}, "seebeck_coefficient_by_axis_microvolt_per_K": {"a": {"300 K": [-275, -110, -31, null], "600 K": [-369, -185, -65, null], "900 K": [-432, -243, -107, null]}, "c": {"300 K": [-276, -110, -32, null], "600 K": [-371, -186, -66, null], "900 K": [-432, -243, -101, null]}}, "conductivity_over_relaxation_time_1e18_per_ohm_m_s": {"300 K": [0.14, 1.3, 8.9, null], "600 K": [0.13, 1.2, 8.6, null], "900 K": [0.11, 1.1, 7.8, null]}, "conductivity_over_relaxation_time_by_axis_1e18_per_ohm_m_s": {"a": {"300 K": [0.14, 1.3, 8.8, null], "600 K": [0.13, 1.2, 8.4, null], "900 K": [0.11, 1.1, 7.7, null]}, "c": {"300 K": [0.15, 1.3, 9.3, null], "600 K": [0.13, 1.2, 8.9, null], "900 K": [0.11, 1.1, 8.0, null]}}, "undoped_seebeck_coefficient_microvolt_per_K": {"600 K": -629, "900 K": -399}, "undoped_seebeck_coefficient_with_scattering_by_density_of_states_microvolt_per_K": {"600 K": -958, "900 K": -622}, "undoped_seebeck_coefficient_by_axis_microvolt_per_K": {"a": {"600 K": -643, "900 K": -403}, "c": {"600 K": -602, "900 K": -392}}, "undoped_conductivity_over_relaxation_time_1e18_per_ohm_m_s": {"600 K": 7e-05, "900 K": 0.0061}, "undoped_conductivity_over_relaxation_time_by_axis_1e18_per_ohm_m_s": {"a": {"600 K": 6.9e-05, "900 K": 0.006}, "c": {"600 K": 7.2e-05, "900 K": 0.0062}}, "undoped_carriers_of_each_sign_per_cm3": {"600 K": 460000000000000.0, "900 K": 4.5e+16}, "fermi_level_above_the_conduction_band_bottom_eV": {"300 K": [-0.01, 0.08, 0.33, null], "600 K": [-0.09, 0.05, 0.31, null], "900 K": [-0.2, 0.0, 0.28, null]}, "conductivity_mass_in_electron_masses": {"300 K": [0.2, 0.21, 0.32, null], "600 K": [0.22, 0.23, 0.33, null], "900 K": [0.25, 0.27, 0.36, null]}, "seebeck_mass_in_electron_masses": {"300 K": [0.18, 0.19, 0.23, null], "600 K": [0.19, 0.2, 0.24, null], "900 K": [0.21, 0.21, 0.28, null]}, "highest_power_factor_over_relaxation_time_1e10_W_per_m_K2_s": {"300 K": 1.6, "600 K": 5.2, "900 K": 13}, "doping_at_that_power_factor_per_cm3": {"300 K": 7e+18, "600 K": 3e+20, "900 K": 4e+20}, "seebeck_coefficient_at_that_power_factor_microvolt_per_K": {"300 K": -133, "600 K": -56, "900 K": -84}, "with_a_coefficient_of_at_least_100_microvolt_per_K": {"highest_power_factor_over_relaxation_time_1e10_W_per_m_K2_s": {"600 K": 4.4, "900 K": 8.8}, "doping_at_that_power_factor_per_cm3": {"600 K": 2e+19, "900 K": 1e+20}, "seebeck_coefficient_at_that_power_factor_microvolt_per_K": {"600 K": -137, "900 K": -100}}, "gap_of_these_bands_eV": 1.16}, "ground_state": {"method": "r²SCAN", "program": "dft", "energy_above_hull_meV_per_atom": 14, "magnetic_order": "none"}, "notes_on_the_results": {"notes": ["The bands are r²SCAN's, corrected by a fit to HSE06's own levels at 53 k-points. Near the edges the fit misses a point that is left out of it by about 3 meV, on average.", "The bands have a gap of 1.16 eV, against a gap of 0.46 eV in r²SCAN with spin–orbit coupling.", "Within 0.3 eV of their bottom, the conduction bands have minima at Γ (one valley).", "The undoped values hang on the gap, and the coefficient above all on the assumption that electrons and holes have the same relaxation time. At 600 and 900 K they hold only for a perfect crystal, since a real one's defects can outnumber so few carriers. At 600 K the coefficient can be tens of μV/K off, since the sums count no state over 18 kT from the Fermi level. At 300 K the gap is too wide for the sums to give them.", "A null Seebeck coefficient at one doping is where the Fermi level would lie over 0.5 eV beyond the gap, which wasn't calculated.", "The highest power factor is sought among the dopings of 10¹⁷ to 10²¹ per cm³ that give the coefficient the carriers' own sign, and leave the Fermi level within 0.5 eV of the gap. At 600 and 900 K it is still rising at one of those limits. At 600 and 900 K its coefficient is under 100 μV/K in size, so the carriers' own conduction of heat would leave a poor thermoelectric."]}, "run_times": {"this_property": ["r²SCAN+SOC single point with band energies, 3 runs (8 atoms, 5×5×5 k-mesh): from 17 s (bands at 27 k-points) to 32 s (bands at 106 k-points) on 16 vCPUs (AMD EPYC), summing to 73 s.", "r²SCAN+SOC single point with band energies, 3 runs (8 atoms, 5×5×5 k-mesh): from 23 s to 33 s (both of those: bands at 3 k-points) on 4 vCPUs (AMD EPYC), summing to 82 s.", "Gaussian-process model of a hybrid's correction to the bands, 3 runs: 2 s each on 4 vCPUs (Intel Xeon), summing to 6 s.", "HSE06+SOC single point with band energies, 2 runs (8 atoms, 16 k-points, light settings): 2.7 min (bands at 20 k-points) and 3.6 min (bands at 28 k-points) on 16 vCPUs (AMD EPYC).", "BoltzTraP2, band interpolation and Boltzmann transport (8 atoms, 12 bands, 193 irreducible k-points): 10 s on 4 vCPUs (Intel Xeon).", "BoltzTraP2, band interpolation and search for valleys (8 atoms, 12 bands, 193 irreducible k-points): 8 s on 4 vCPUs (Intel Xeon).", "Together these used 2.1 vCPU-hours."]}}